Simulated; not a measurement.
{"material": "amorphous HfAl₂O₅", "defect": "interstitial O", "method": "These results are calculated by density functional theory, in the hybrid HSE06 unless a key names another functional. The film is modelled by 6 periodic cells, with no surface, which were chosen from 8 for a low energy and a wide gap. First the learned potential PET-MAD-S 1.6 quenched them from the melt at about 70 K/ps, with springs to keep hot anions from pairing. r²SCAN then aged each by keeping whichever of over 100 local disturbances lowered it, and r²SCAN+rVV10 relaxed it to zero stress. Plain r²SCAN then relaxed its atoms once more. Each site is a random hollow of a cell. The film only relaxes about the defect, and isn't melted or annealed with it. The search can move the defect by a bond or more, and to another place at each charge. Our plane-wave PAW DFT code relaxed each charge at fixed volume and spin, first in r²SCAN (500 eV) from distorted starts and from the neighbouring charges' structures, and then in HSE06 (450 eV) from the best of those, at the k-point (¼, ¼, ¼), with Γ too for the band edges. Spin–orbit coupling and zero-point motion are left out. Charged cells have Kumagai and Oba's correction, and vertical levels that of Gake et al., both in our own code, with the film's dielectric constants from perturbation theory in r²SCAN, at Γ in one to three of its cells.", "known_error": "In our tests, mostly on vacancies, H and main-group guests in oxides and nitrides, a site's thermodynamic level in HSE06 moved by 0.05 eV in VASP at the same structures (root mean square), by 0.2 in a cell four times as large, and by 0.2 with 60% more starts, which moved a mean of six sites by 0.1. Most hardly moved, and a few by 1 eV or more. Those starts moved HSE06's vertical levels by 0.4 eV, and formation energies in both HSE06 and r²SCAN by 0.2, apart from two sites in Si₃N₄. Where we compared them, HSE06's gaps of such cells lay from about 1.5 eV under measured ones (SiO₂ and AlN) to about 1 over (Nb₂O₅), so whether a level near an edge is in a real film's gap isn't settled.", "check_against_measurements": "In HSE06, eleven vertical levels in amorphous oxides were 0.9 eV from measured absorption, photoemission and detrapping energies (root mean square), which misses our bar of 0.6, though an absorption also has the attraction that these leave out. The error in a change was 1.2 eV, against 2.1 for predicting none. HSE06's thermodynamic levels in two silicate glasses failed against redox potentials in melts: under 80% of pairs were in order, and changes were worse than predicting none. A melt compensates each charge and these cells don't, and the errors follow the defect's charge, by about 1 eV for each unit.", "definitions": "A level is the Fermi level at which two relaxed charges are equal in energy, whatever barrier lies between them. A vertical level keeps the atoms of its first charge, and has no attraction between electron and hole. Each method's edges are its own highest filled and lowest empty levels of the same cell with nothing added. They can be tail states, and they and the film's own traps can lie on the miscoordinated atoms that a fast quench leaves. U is the level at which a charge gains an electron less that at which it loses one. It is given only at sites where every carrier is on or beside the defect, so its mean needn't be the difference of the mean levels. A carrier counts as spread if under about half of it lies in a sphere of 15 atoms' volume. So small a cell can't hold a shallow, hydrogen-like state. A state with no unpaired electron is spin-restricted. Each method has its own state of each charge, which is the lowest that it found, except that one with a spread carrier has to be 0.7 eV lower to count, and one with a carrier trapped elsewhere 0.5 eV. Charges that weren't tried can be lower, as the film itself can trap further carriers. A bond is any contact within 0.45 Å of the covalent radii's sum that no third atom bridges at over 80°. Formation energies have the Fermi level at the method's own valence edge, and exchange atoms with O₂ molecules. They leave out what the glass itself gained, where undoing the defect shows a gain.", "charges_tried": ["+1", "0", "−1", "−2"], "sites": 6, "levels": [{"charges": "+1/0", "above_valence_edge_in_hse06_ev": {"mean": 1.0, "standard_deviation": 0.31, "sites": 6}, "below_conduction_edge_in_hse06_ev": {"mean": 4.73, "standard_deviation": 0.21, "sites": 6}, "above_valence_edge_by_site_in_hse06_ev": [1.34, 1.14, 1.28, 0.59, 0.73, 0.91], "above_valence_edge_where_all_carriers_are_on_or_beside_the_defect_in_hse06_ev": {"mean": 1.25, "standard_deviation": 0.1, "sites": 3}, "above_valence_edge_in_r2scan_ev": {"mean": 0.22, "standard_deviation": 0.23, "sites": 6}, "notes_on_hse06": ["At 3 of the 6 sites a carrier lies mainly on the film's atoms beyond the defect's first neighbours at charge +1, in a trap that the film has anyway or that the defect made, or the defect has moved."]}, {"charges": "0/−1", "above_valence_edge_in_hse06_ev": {"mean": 2.12, "standard_deviation": 0.28, "sites": 6}, "below_conduction_edge_in_hse06_ev": {"mean": 3.61, "standard_deviation": 0.23, "sites": 6}, "above_valence_edge_by_site_in_hse06_ev": [2.59, 1.96, 2.24, 2.19, 1.95, 1.82], "above_valence_edge_in_r2scan_ev": {"mean": 1.07, "standard_deviation": 0.28, "sites": 6}}, {"charges": "−1/−2", "above_valence_edge_in_hse06_ev": {"mean": 1.57, "standard_deviation": 0.51, "sites": 6}, "below_conduction_edge_in_hse06_ev": {"mean": 4.16, "standard_deviation": 0.51, "sites": 6}, "above_valence_edge_by_site_in_hse06_ev": [1.57, 2.36, 0.85, 1.82, 1.31, 1.53], "above_valence_edge_in_r2scan_ev": {"mean": 0.83, "standard_deviation": 0.49, "sites": 6}}, {"charges": "0/−2", "above_valence_edge_in_hse06_ev": {"mean": 1.85, "standard_deviation": 0.26, "sites": 6}, "below_conduction_edge_in_hse06_ev": {"mean": 3.88, "standard_deviation": 0.24, "sites": 6}, "above_valence_edge_by_site_in_hse06_ev": [2.08, 2.16, 1.54, 2.01, 1.63, 1.68], "above_valence_edge_in_r2scan_ev": {"mean": 0.95, "standard_deviation": 0.25, "sites": 6}}], "vertical_levels": [{"from_charge": "+1", "to_charge": "0", "above_valence_edge_in_hse06_ev": {"mean": 3.39, "standard_deviation": 0.17, "sites": 3}, "below_conduction_edge_in_hse06_ev": {"mean": 2.47, "standard_deviation": 0.25, "sites": 3}, "above_valence_edge_by_site_in_hse06_ev": [3.22, 3.56, 3.39, null, null, null], "notes_on_hse06": ["At 3 of the 6 sites there is no value, as a carrier lay away from the defect, the orbital nearest the gap wasn't the defect's, the changed state wasn't found on it, or a calculation failed. The mean leaves such sites out."]}, {"from_charge": "0", "to_charge": "−1", "above_valence_edge_in_hse06_ev": {"mean": 6.45, "sites": 1}, "below_conduction_edge_in_hse06_ev": {"mean": -0.56, "sites": 1}, "above_valence_edge_by_site_in_hse06_ev": [null, 6.45, null, null, null, null], "notes_on_hse06": ["At 5 of the 6 sites there is no value, as a carrier lay away from the defect, the orbital nearest the gap wasn't the defect's, the changed state wasn't found on it, or a calculation failed. The mean leaves such sites out.", "At 1 of the 6 sites it lies within the conduction band."]}, {"from_charge": "−1", "to_charge": "−2", "above_valence_edge_in_hse06_ev": {"mean": 3.94, "standard_deviation": 0.37, "sites": 6}, "below_conduction_edge_in_hse06_ev": {"mean": 1.79, "standard_deviation": 0.41, "sites": 6}, "above_valence_edge_by_site_in_hse06_ev": [3.81, 4.16, 4.4, 4.19, 3.41, 3.69]}, {"from_charge": "−2", "to_charge": "−1", "above_valence_edge_in_hse06_ev": {"mean": 0.46, "standard_deviation": 0.47, "sites": 2}, "below_conduction_edge_in_hse06_ev": {"mean": 5.25, "standard_deviation": 0.23, "sites": 2}, "above_valence_edge_by_site_in_hse06_ev": [null, 0.8, null, 0.13, null, null], "notes_on_hse06": ["At 4 of the 6 sites there is no value, as a carrier lay away from the defect, the orbital nearest the gap wasn't the defect's, the changed state wasn't found on it, or a calculation failed. The mean leaves such sites out."]}], "u_by_charge_in_hse06_ev": {"0": {"mean": 1.01, "standard_deviation": 0.22, "sites": 3}, "−1": {"mean": -0.55, "standard_deviation": 0.63, "sites": 6}}, "states_in_hse06": [{"charge": "+1", "sites_by_where_its_carriers_lie": {"on or beside the defect": 3, "some trapped elsewhere in the film": 3}, "sites_where_it_is_the_lowest_of_the_charges_tried_somewhere_in_the_gap": 6, "sites_by_unpaired_electrons": {"1": 6}, "sites_by_element_with_most_spin": {"O": 6}, "sites_with_a_new_bond_between_anions": {"O–O": 6}, "formation_energy_in_hse06_ev": {"mean": 0.04, "standard_deviation": 0.54, "sites": 6}, "formation_energy_in_r2scan_ev": {"mean": 0.65, "standard_deviation": 0.45, "sites": 6}}, {"charge": "0", "sites_by_where_its_carriers_lie": {"on or beside the defect": 6}, "sites_where_it_is_the_lowest_of_the_charges_tried_somewhere_in_the_gap": 6, "sites_by_unpaired_electrons": {"0": 6}, "sites_with_a_new_bond_between_anions": {"O–O": 6}, "formation_energy_in_hse06_ev": {"mean": 1.04, "standard_deviation": 0.28, "sites": 6}, "formation_energy_in_r2scan_ev": {"mean": 0.88, "standard_deviation": 0.27, "sites": 6}}, {"charge": "−1", "sites_by_where_its_carriers_lie": {"on or beside the defect": 6}, "sites_where_it_is_the_lowest_of_the_charges_tried_somewhere_in_the_gap": 1, "sites_by_unpaired_electrons": {"1": 6}, "sites_by_element_with_most_spin": {"O": 6}, "formation_energy_in_hse06_ev": {"mean": 3.16, "standard_deviation": 0.24, "sites": 6}, "formation_energy_in_r2scan_ev": {"mean": 1.95, "standard_deviation": 0.26, "sites": 6}}, {"charge": "−2", "sites_where_it_is_the_lowest_of_the_charges_tried_somewhere_in_the_gap": 6, "sites_by_unpaired_electrons": {"0": 6}, "formation_energy_in_hse06_ev": {"mean": 4.73, "standard_deviation": 0.4, "sites": 6}, "formation_energy_in_r2scan_ev": {"mean": 2.78, "standard_deviation": 0.38, "sites": 6}}], "film": {"cells": 6, "atoms_in_a_cell": {"Al": 28, "Hf": 14, "O": 70}, "atoms_of_all_its_cells_by_number_of_bonds_in_r2scan": {"Al": {"4": 67, "5": 84, "6": 17}, "Hf": {"5": 4, "6": 35, "7": 39, "8": 6}, "O": {"2": 12, "3": 315, "4": 93}}, "density_in_r2scan_rvv10_g_per_cm3": 5.79, "static_dielectric_constant_in_r2scan": 13.41, "electronic_dielectric_constant_in_r2scan": 3.41, "gap_in_hse06_ev": 5.73, "gap_in_r2scan_ev": 4.59, "cells_found_to_trap_one_hole_stably_with_nothing_added_in_hse06": "6 of 6", "level_of_that_hole_above_valence_edge_in_hse06_ev": {"mean": 0.83, "standard_deviation": 0.22, "sites": 6}, "cells_found_to_trap_one_electron_stably_with_nothing_added_in_hse06": "6 of 6", "level_of_that_electron_above_valence_edge_in_hse06_ev": {"mean": 5.22, "standard_deviation": 0.3, "sites": 6}}, "run_times": ["a batch of r²SCAN relaxations in our DFT code, 158 runs (112 to 113 atoms): 14 to 1,380 s each on 16 vCPUs (AMD EPYC, Intel Xeon).", "a batch of r²SCAN single points in our DFT code, 6 runs (112 atoms): 10 to 14 s each on 16 vCPUs (AMD EPYC).", "a batch of HSE06 relaxations in our DFT code, 51 runs (2 to 113 atoms): 22 to 2,395 s each on 16 vCPUs (AMD EPYC).", "a batch of HSE06 single points in our DFT code, 12 runs (112 to 113 atoms): 27 to 604 s each on 16 vCPUs (AMD EPYC)."]}